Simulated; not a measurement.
{"property": "binding energies and charge levels of a defect pair", "host": "monoclinic HfO₂", "formula": "HfO2", "space_group": "P2_1/c", "defect": "Si on a site of Hf next to Ta on a site of Hf", "symbol": "Si_Hf–Ta_Hf", "method": "The defects' values and the gaps are calculated by DFT, and not measured. The main ones are the hybrid HSE06's, with PBE0's and r²SCAN's beside them where those were obtained. The program is the DFT code, a plane-wave PAW code, at 420 eV, with one mean-value k-point in each supercell. In every functional the cell is held at r²SCAN's lattice, and the host's sites and the distances between them are r²SCAN's. At each charge r²SCAN relaxed many starts in the small cell (sites, bonds made or broken, spins and random moves), and the best of those in the main cell. HSE06 then relaxed the best few at the charges that might be stable, with further starts where a carrier might settle on one atom. PBE0, whose gap is wider, relaxed HSE06's lowest states again. Charged cells have Kumagai and Oba's correction (Phys. Rev. B 89, 195205), by our own code, with the static permittivity. Band edges are the perfect crystal's in the same functional, a hybrid's from a coarse mesh plus r²SCAN's change to a fine one, and they aren't shifted to the measured gap. As a check of the size, r²SCAN's lowest structures were relaxed again in the large cell. There is no spin–orbit coupling, dispersion term or vibrational energy. Each run's spin is collinear and fixed. Open shells with no net spin were tried only on dangling bonds in a covalent crystal, or where some moments had turned over by themselves. Holes on separate anions were mostly tried only with parallel spins, so their net spin is undecided.", "known_error": "Against 60 measured levels of pairs, most of them in Si and none a deep one in an oxide, this method's HSE06 missed by 0.09 eV on average and by at most 0.42, so close levels or spins may be in the wrong order, and 14 of the 60 came out metastable or at or beyond a band's edge. Against 18 measured binding energies HSE06 missed by 0.21 eV on average and by at most 0.74, nearly always binding too strongly. Other functionals' values weren't checked against measurements. Levels in wide-gap oxides and nitrides are probably less sure, since they move with the share of exact exchange. The large cell moved about 95% of r²SCAN's levels and bindings by 0.09 eV or less, though it tends to move a layered host's further. Searching 61 defects again, with three times the random moves, found a lower state in HSE06 for 5 of them, by 0.2 to 0.5 eV, and at 7 of 183 stable charges.", "definitions": "The two parts are nearest neighbours of their kinds of site, and an interstitial lies beside its partner or on an atom beside it. A binding energy is the separate parts' energy less the pair's, so it's positive where they attract. At a fixed charge the parts share it in the cheapest way that their counted states allow, which may leave a hole (h⁺) or an electron (e⁻) to the crystal. At a given Fermi level each has its own stable charge, and electrons come and go at that level. A neutral defect is the lowest of its neutral state and its charged ones with their carriers given to the crystal, at the band's edge or self-trapped. Each charge has the lowest sites, shape and spin that were found for it, so a level may join states on unlike sites. Levels are thermodynamic. Stable charges, structures and unlabelled values are HSE06's. A level at or just beyond an edge is of a localised state, and may lie inside the real gap, above all where HSE06's is too narrow. Another functional's values are for the same charges, from its own valence band, and may lie outside its own gap. They're left out where no such state was obtained in it, or its lowest isn't counted. A state isn't counted if a carrier has over 30% of its weight spread on the far half of the atoms, so shallow, hydrogen-like levels are missing, and such a donor or acceptor shows as charged across the gap. Nor is one in which the host breaks down at an extreme charge, by joining its anions with more holes than the parts bring or by further atoms leaving their sites, though most that have a milder charge's shape do count, as do most pairs with v_O at +2. Such states weren't searched in full. A state's energy is its cell's less the perfect cell's, with its electrons exchanged at the valence band's top and no reservoir for its atoms. Its nearest atoms are in Å from its middle. An atom's moment is the spin in its share of the cell, which can be a neighbour's dangling bond's. A small v is a vacancy.", "notes_with_values_in_HSE06_unless_they_name_another_method": ["Some of these results are doubtful; see the notes after them."], "band_gap_eV": {"HSE06": 5.69, "PBE0": 6.45, "r2SCAN": 4.59}, "binding_energies": {"at_fixed_charge": [{"reaction": "Si_Hf(+1) + Ta_Hf(+1) → Si_Hf–Ta_Hf(+2)", "binding_eV": {"HSE06": 0.11, "PBE0": 0.12, "r2SCAN": 0.1, "r2SCAN_in_the_large_cell": 0.12}}, {"reaction": "Si_Hf(0) + Ta_Hf(+1) → Si_Hf–Ta_Hf(+1)", "binding_eV": {"HSE06": 0.38, "PBE0": 0.39, "r2SCAN": 0.37, "r2SCAN_in_the_large_cell": 0.36}}, {"reaction": "Si_Hf(0) + Ta_Hf(0) → Si_Hf–Ta_Hf(0)", "binding_eV": {"HSE06": 0.27, "PBE0": 0.27, "r2SCAN": 0.39, "r2SCAN_in_the_large_cell": 0.36}}, {"reaction": "Si_Hf(-1) + Ta_Hf(0) → Si_Hf–Ta_Hf(-1)", "binding_eV": {"HSE06": 0.2, "PBE0": 0.2, "r2SCAN": 0.19, "r2SCAN_in_the_large_cell": 0.2}}, {"reaction": "Si_Hf(-2) + Ta_Hf(0) → Si_Hf–Ta_Hf(-2)", "binding_eV": {"HSE06": 0.11, "PBE0": 0.11, "r2SCAN": 0.14, "r2SCAN_in_the_large_cell": 0.13}}, {"reaction": "Si_Hf(-2) + Ta_Hf(-1) → Si_Hf–Ta_Hf(-3)", "binding_eV": {"HSE06": -0.18, "PBE0": -0.18, "r2SCAN": -0.17, "r2SCAN_in_the_large_cell": -0.22}}], "by_fermi_level_in_HSE06": [{"fermi_level": "the host's own trapped hole's", "reaction": "Si_Hf(+1) + Ta_Hf(+1) → Si_Hf–Ta_Hf(+2)", "doubt": "Undecided, since in HSE06 it would move by +1.1 eV with the rearranged states that aren't counted.", "binding_eV": {"HSE06": 0.11}}, {"fermi_level": "mid-gap", "reaction": "Si_Hf(0) + Ta_Hf(+1) → Si_Hf–Ta_Hf(+1)", "binding_eV": {"HSE06": 0.38}}, {"fermi_level": "the conduction band's bottom", "reaction": "Si_Hf(-2) + Ta_Hf(-1) → Si_Hf–Ta_Hf(-3)", "binding_eV": {"HSE06": -0.18}}], "between_neutral_defects_in_HSE06": {"binding_eV": {"HSE06": 0.27}, "with_their_carriers_in_the_crystal": []}}, "stable_charges_in_HSE06": [2, 1, 0, -1, -2, -3], "charge_transition_levels": [{"transition": "(+2/+1)", "above_valence_band_eV": {"HSE06": 0.42, "PBE0": 0.8, "r2SCAN": -0.16, "r2SCAN_in_the_large_cell": -0.15}, "below_conduction_band_in_HSE06_eV": 5.26}, {"transition": "(+1/0)", "above_valence_band_eV": {"HSE06": 4.66, "PBE0": 5.06, "r2SCAN": 3.85, "r2SCAN_in_the_large_cell": 3.86}, "below_conduction_band_in_HSE06_eV": 1.02}, {"transition": "(0/-1)", "above_valence_band_eV": {"HSE06": 4.77, "PBE0": 5.17, "r2SCAN": 4.09, "r2SCAN_in_the_large_cell": 4.08}, "below_conduction_band_in_HSE06_eV": 0.91}, {"transition": "(-1/-2)", "above_valence_band_eV": {"HSE06": 5.09, "PBE0": 5.48, "r2SCAN": 4.38, "r2SCAN_in_the_large_cell": 4.4}, "below_conduction_band_in_HSE06_eV": 0.6}, {"transition": "(-2/-3)", "above_valence_band_eV": {"HSE06": 5.46, "PBE0": 5.87, "r2SCAN": 4.66, "r2SCAN_in_the_large_cell": 4.69}, "below_conduction_band_in_HSE06_eV": 0.22}], "parts_alone": {"Si_Hf": {"stable_charges_in_HSE06": [1, 0, -1, -2], "charge_transition_levels": [{"transition": "(+1/0)", "above_valence_band_eV": {"HSE06": 0.7, "PBE0": 1.07, "r2SCAN": 0.11, "r2SCAN_in_the_large_cell": 0.09}, "below_conduction_band_in_HSE06_eV": 4.99}, {"transition": "(0/-1)", "above_valence_band_eV": {"HSE06": 4.7, "PBE0": 5.1, "r2SCAN": 3.89, "r2SCAN_in_the_large_cell": 3.93}, "below_conduction_band_in_HSE06_eV": 0.98}, {"transition": "(-1/-2)", "above_valence_band_eV": {"HSE06": 4.99, "PBE0": 5.39, "r2SCAN": 4.33, "r2SCAN_in_the_large_cell": 4.33}, "below_conduction_band_in_HSE06_eV": 0.69}]}, "Ta_Hf": {"stable_charges_in_HSE06": [1, 0, -1], "charge_transition_levels": [{"transition": "(+1/0)", "above_valence_band_eV": {"HSE06": 4.55, "PBE0": 4.95, "r2SCAN": 3.86, "r2SCAN_in_the_large_cell": 3.86}, "below_conduction_band_in_HSE06_eV": 1.13}, {"transition": "(0/-1)", "above_valence_band_eV": {"HSE06": 5.18, "PBE0": 5.58, "r2SCAN": 4.34, "r2SCAN_in_the_large_cell": 4.34}, "below_conduction_band_in_HSE06_eV": 0.51}]}}, "states": [{"method": "HSE06", "charge": 2, "stable_for_fermi_levels_eV": [0.0, 0.42], "net_spin_μB": 1, "structure": "One Si lies 0.55 Å from a 7-fold site of Hf, with 4 O at 1.63 to 1.69 Å. One Ta lies on a 7-fold site of Hf, with 7 O at 1.92 to 2.20 Å. Those two atoms are 3.84 Å apart. Of the host's other atoms, these have drawn apart: Hf–O from 2.24 to 3.08 Å. Its largest moments, in μB, are 0.63 on O and 0.29 on O.", "energy_eV": {"HSE06": 20876.912}, "of_which_Kumagai_Oba_correction_eV": -0.197, "nearest_atoms": ["Si 1.40 -1.30 0.18", "Ta -1.40 1.30 -0.18", "O 2.62 -2.37 0.40", "O 1.97 0.06 -0.57", "O 0.31 -2.04 -0.86", "O 1.45 -0.77 1.78", "O -2.52 2.73 0.46", "O -0.93 -0.03 1.16", "O -3.05 0.24 -0.49", "O 0.15 2.33 -1.15", "O -2.08 1.89 -2.08", "O -0.50 -0.10 -1.57", "O -0.25 2.34 1.37", "O -0.35 -3.00 1.48", "Hf 3.34 -1.78 2.38"], "next_state_found": {"method": "HSE06", "higher_by_eV": {"HSE06": 0.03}, "net_spin_μB": 1, "structure": "One Ta lies on a 7-fold site of Hf, with 7 O at 1.93 to 2.24 Å. One Si lies 0.37 Å from a 7-fold site of Hf, with 5 O at 1.69 to 1.89 Å. Those two atoms are 4.11 Å apart. Of the host's other atoms, these have drawn apart: Hf–O from 2.24 to 3.05 Å. Its largest moments, in μB, are 0.49 on O and 0.46 on O."}}, {"method": "HSE06", "charge": 1, "stable_for_fermi_levels_eV": [0.42, 4.66], "net_spin_μB": 0, "structure": "One Si lies 0.52 Å from a 7-fold site of Hf, with 4 O at 1.64 to 1.72 Å. One Ta lies on a 7-fold site of Hf, with 7 O at 1.95 to 2.23 Å. Those two atoms are 3.83 Å apart.", "energy_eV": {"HSE06": 20877.336}, "of_which_Kumagai_Oba_correction_eV": -0.191, "nearest_atoms": ["Si 1.36 -1.33 0.19", "Ta -1.36 1.33 -0.19", "O 2.63 -2.33 0.48", "O 1.96 0.04 -0.54", "O 0.34 -2.23 -0.82", "O 1.42 -0.73 1.79", "O -0.95 0.04 1.22", "O -2.51 2.79 0.52", "O -3.05 0.31 -0.46", "O -0.50 0.09 -1.55", "O 0.14 2.47 -1.11", "O -2.18 2.09 -2.01", "O -0.23 2.40 1.40", "O -0.36 -2.90 1.57"], "next_state_found": {"method": "HSE06", "higher_by_eV": {"HSE06": 0.12}, "net_spin_μB": 0, "structure": "One Si lies 0.53 Å from a 7-fold site of Hf, with 4 O at 1.64 to 1.72 Å. One Ta lies on a 7-fold site of Hf, with 7 O at 1.93 to 2.24 Å. Those two atoms are 4.13 Å apart."}}, {"method": "HSE06", "charge": 0, "stable_for_fermi_levels_eV": [4.66, 4.77], "net_spin_μB": 1, "structure": "One Ta lies on a 7-fold site of Hf, with 7 O at 1.97 to 2.23 Å. One Si lies 0.61 Å from a 7-fold site of Hf, with 3 O at 1.67 to 1.69 Å. Those two atoms are 4.00 Å apart. Its largest moments, in μB, are 0.59 on Si.", "energy_eV": {"HSE06": 20882.0}, "of_which_Kumagai_Oba_correction_eV": 0, "nearest_atoms": ["Ta -1.16 -0.31 -1.60", "Si 1.16 0.31 1.60", "O 2.38 -0.83 1.67", "O 1.76 1.59 0.72", "O 1.40 0.83 3.19", "O -2.41 -1.66 -0.93", "O -0.67 1.21 -0.42", "O -2.85 0.77 -1.90", "O -0.15 -1.36 -0.18", "O -1.90 -0.94 -3.45", "O 0.36 -1.36 -2.61", "O -0.12 1.21 -2.87", "O -1.07 1.37 2.51", "O -0.56 -1.50 2.66", "Hf 3.14 -0.31 3.64"], "next_state_found": {"method": "HSE06", "higher_by_eV": {"HSE06": 0.04}, "net_spin_μB": 1, "structure": "One Si lies 0.60 Å from a 7-fold site of Hf, with 3 O at 1.66 to 1.70 Å. One Ta lies on a 7-fold site of Hf, with 7 O at 1.96 to 2.24 Å. Those two atoms are 3.69 Å apart. Its largest moments, in μB, are 0.60 on Si."}}, {"method": "HSE06", "charge": -1, "stable_for_fermi_levels_eV": [4.77, 5.09], "net_spin_μB": 0, "structure": "One Ta lies on a 7-fold site of Hf, with 7 O at 1.96 to 2.24 Å. One Si lies 0.49 Å from a 7-fold site of Hf, with 3 O at 1.76 to 1.81 Å. Those two atoms are 3.89 Å apart.", "energy_eV": {"HSE06": 20886.773}, "of_which_Kumagai_Oba_correction_eV": 0.363, "nearest_atoms": ["Ta -1.12 -0.29 -1.56", "Si 1.12 0.29 1.56", "O 1.87 1.65 0.75", "O 2.53 -0.77 1.71", "O 1.46 0.88 3.24", "O -0.65 1.23 -0.41", "O -2.42 -1.61 -0.85", "O -0.15 -1.40 -0.20", "O -2.82 0.79 -1.87", "O -1.86 -0.93 -3.40", "O 0.43 -1.33 -2.59", "O -0.05 1.22 -2.83", "O -1.13 1.45 2.65", "O -0.60 -1.54 2.76", "Hf 3.15 -0.27 3.66"], "next_state_found": {"method": "HSE06", "higher_by_eV": {"HSE06": 0.05}, "net_spin_μB": 0, "structure": "One Si lies 0.52 Å from a 7-fold site of Hf, with 3 O at 1.75 to 1.82 Å. One Ta lies on a 7-fold site of Hf, with 7 O at 1.94 to 2.28 Å. Those two atoms are 3.84 Å apart."}}, {"method": "HSE06", "charge": -2, "stable_for_fermi_levels_eV": [5.09, 5.46], "net_spin_μB": 1, "structure": "One Si lies 0.50 Å from a 7-fold site of Hf, with 3 O at 1.76 to 1.81 Å. One Ta lies on a 7-fold site of Hf, with 7 O at 2.00 to 2.29 Å. Those two atoms are 3.73 Å apart. Its largest moments, in μB, are 0.65 on Ta.", "energy_eV": {"HSE06": 20891.862}, "of_which_Kumagai_Oba_correction_eV": 0.894, "nearest_atoms": ["Si 1.54 0.27 -1.02", "Ta -1.54 -0.27 1.02", "O 2.30 1.62 -1.85", "O 2.94 -0.79 -0.87", "O 1.91 0.89 0.65", "O -0.23 -1.54 0.20", "O -2.75 -1.76 1.80", "O -0.77 1.40 0.06", "O -3.32 0.78 0.81", "O -2.36 -0.92 -0.80", "O -1.01 1.18 2.58", "O -0.43 -1.34 2.72", "O 0.28 -1.50 -2.74", "O -0.21 1.35 -2.96", "Hf 3.57 -0.28 1.07"], "next_state_found": {"method": "HSE06", "higher_by_eV": {"HSE06": 0.03}, "net_spin_μB": 1, "structure": "One Si lies 0.49 Å from a 7-fold site of Hf, with 3 O at 1.76 to 1.81 Å. One Ta lies on a 7-fold site of Hf, with 7 O at 2.05 to 2.19 Å. Those two atoms are 3.34 Å apart. Its largest moments, in μB, are 0.66 on Ta."}}, {"method": "HSE06", "charge": -3, "stable_for_fermi_levels_eV": [5.46, 5.69], "net_spin_μB": 2, "structure": "One Si lies 0.53 Å from a 7-fold site of Hf, with 3 O at 1.77 to 1.80 Å. One Ta lies on a 7-fold site of Hf, with 7 O at 2.09 to 2.23 Å. Those two atoms are 2.97 Å apart. Its largest moments, in μB, are 1.24 on Ta and 0.10 on O.", "energy_eV": {"HSE06": 20897.324}, "of_which_Kumagai_Oba_correction_eV": 1.542, "nearest_atoms": ["Si -1.05 0.28 -1.01", "Ta 1.05 -0.28 1.01", "O -0.30 1.64 -1.87", "O 0.37 -0.79 -0.89", "O -0.69 0.90 0.64", "O -0.27 -1.79 1.73", "O 1.57 1.24 2.48", "O 2.64 -1.41 -0.01", "O 2.11 -1.34 2.66", "O 2.05 1.32 -0.18", "O -3.32 1.43 0.02", "O -2.33 -1.48 -2.78", "O -2.81 -1.56 0.14", "O -2.81 1.35 -2.99"], "next_state_found": {"method": "HSE06", "higher_by_eV": {"HSE06": 0.35}, "net_spin_μB": 0, "structure": "One Si lies 0.52 Å from a 7-fold site of Hf, with 3 O at 1.75 to 1.79 Å. One Ta lies on a 7-fold site of Hf, with 7 O at 2.00 to 2.29 Å. Those two atoms are 3.66 Å apart."}}, {"method": "HSE06", "charge": -4, "stable_for_fermi_levels_eV": null, "net_spin_μB": 1, "structure": "One Si lies 0.55 Å from a 7-fold site of Hf, with 3 O at 1.77 to 1.78 Å. One Ta lies on a 7-fold site of Hf, with 7 O at 2.05 to 2.26 Å. Those two atoms are 2.98 Å apart. Its largest moments, in μB, are 0.77 on Ta.", "energy_eV": {"HSE06": 20903.394}, "of_which_Kumagai_Oba_correction_eV": 2.373}, {"method": "HSE06", "charge": -5, "stable_for_fermi_levels_eV": null, "net_spin_μB": 0, "structure": "One Ta lies 0.35 Å from a 7-fold site of Hf, with 7 O at 2.10 to 2.28 Å. One Si lies 0.62 Å from a 7-fold site of Hf, with 3 O at 1.77 Å. Those two atoms are 3.05 Å apart.", "energy_eV": {"HSE06": 20909.606}, "of_which_Kumagai_Oba_correction_eV": 3.349}], "search": {"charges_tried": [-5, -4, -3, -2, -1, 0, 1, 2, 3], "r2SCAN_relaxations_in_the_small_cell": 529, "r2SCAN_relaxations_in_the_main_cell": 71, "HSE06_relaxations": 43}, "host_crystal": {"lattice": "relaxed in r²SCAN", "primitive_cell_Å": ["5.1140 0.0000 -0.0063", "0.0000 5.1815 0.0000", "-0.8642 0.0000 5.2243"], "atoms_Å": ["Hf 0.8923 0.2168 1.5230", "Hf 3.3574 4.9648 3.6950", "Hf 3.7896 2.8075 1.0828", "Hf 0.4602 2.3740 4.1351", "O -0.1845 3.8465 2.7241", "O 4.4343 1.3350 2.4938", "O 4.0022 1.2557 5.1060", "O 0.2476 3.9258 0.1120", "O 1.6318 0.8613 3.4243", "O 2.6180 4.3202 1.7937", "O 2.1859 3.4521 4.4058", "O 2.0639 1.7294 0.8121"], "static_permittivity_in_r2SCAN_xx_yy_zz": [19.8, 18.3, 15.0], "supercells": {"small": {"atoms": 96, "nearest_image_Å": 10.6}, "main": {"atoms": 144, "nearest_image_Å": 12.4, "matrix": [[-1, 2, -1], [1, 2, 1], [2, -1, -1]], "k_point": [0.23, -0.23, -0.208]}, "large": {"atoms": 288, "nearest_image_Å": 15.9}}}, "notes_on_the_results": {"notes_with_values_in_HSE06_unless_they_name_another_method": ["Si_Hf–Ta_Hf(-2) has more electrons than such parts usually hold, near the conduction band, so some may be the host's own.", "Si_Hf–Ta_Hf(-3) has more electrons than such parts usually hold, near the conduction band, so some may be the host's own.", "Si_Hf–Ta_Hf(+3) has a state in which atoms of the host have joined or left their sites to take the further holes, which isn't counted. It would lie under the less positive charges for a Fermi level below 0.82 eV.", "Si_Hf(-2) has more electrons than such parts usually hold, near the conduction band, so some may be the host's own.", "In HSE06 the host traps a hole by itself, 0.10 eV from the band's edge, so a further one that a defect holds no more than 0.05 eV deeper isn't counted."]}, "run_times": ["search of many r²SCAN relaxations, four at a time, in the small cell, 12 runs (96 atoms): 2,041 to 3,532 s each on 16 vCPUs (AMD EPYC).", "r²SCAN relaxation, in the main cell, 73 runs: 79 to 714 s each on 8 vCPUs (AMD EPYC, Intel Xeon).", "HSE06 band edges, in the primitive cell (12 atoms): 17 s on 32 vCPUs (AMD EPYC).", "r²SCAN band edges, in the primitive cell, 2 runs (12 atoms): 8 to 42 s each on 32 vCPUs (AMD EPYC).", "HSE06 relaxation, in the main cell, 44 runs: 7 to 35 s each on one H100.", "r²SCAN relaxation, in the large cell: 94 s on 32 vCPUs (AMD EPYC).", "r²SCAN relaxation, in the large cell, 6 runs: 7 to 13 s each on one H100.", "PBE0 relaxation, in the main cell, 7 runs: 7 to 14 s each on one H100.", "PBE0 band edges, in the primitive cell (12 atoms): 15 s on 32 vCPUs (AMD EPYC)."]}